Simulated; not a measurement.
{"formula": "SrFe(SeO4)2", "space_group": "P-1", "property": "effective masses", "method": {"name": "r²SCAN+U without spin–orbit coupling or phonons, as the bare bands' conductivity masses, averaged over each edge's carriers at 300 K", "program": "The DFT code and BoltzTraP2 26.3.1"}, "notes": ["A carrier's mass is the harmonic mean over directions.", "The distance to the next band is the least at one k-point, among the states within 0.1 eV of the edge.", "A density-of-states mass is that of one band with both spins which would hold as many carriers.", "The moments are held in their order, which a real crystal may have lost at 300 K. Another order, even of nearly the same energy, can halve or double a heavy mass.", "Values are capped at 50 mₑ. A heavier mass is only rough, and the interpolation's noise can make it far too light.", "These masses can depend strongly on the U, and with the same U two codes differed by a quarter in one of our tests. Real carriers in such a crystal may hop as small polarons, which are left out.", "Coordinates of k are in the reciprocal axes of the conventional cell.", "The remaining notes are on the crystal's structure and ground state.", "The crystal's structure is within 0.1 Å of space group R-3.", "In our tests on oxides, the gap in r²SCAN with a U missed measured ones by 0.5 eV on average, and was about as often too wide as too narrow.", "r²SCAN+U can choose the wrong magnetic order, or give one to a crystal that really has none.", "With a U, an order of the d orbitals can distort a crystal far more than it really does."], "caution": "Some of these results are doubtful; see the notes after them.", "values": {"electron_mass_mₑ": 0.51, "electron_masses_by_direction_mₑ": {"at 22° from a": 0.47, "at 8° from b": 0.48, "normal to the ab plane": 0.58}, "electron_density_of_states_mass_mₑ": 0.31, "effective_density_of_conduction_states_at_300_K_per_cm3": 4.4e+18, "conduction_bottom_at": "Γ", "distance_to_the_next_conduction_band_of_its_spin_eV": 1.31, "distance_to_the_conduction_bottom_of_the_other_spin_eV": 0.15, "hole_mass_mₑ": 20, "hole_masses_by_direction_mₑ": {"along [110]": 7.4, "along [1−10]": "over 50", "normal to the ab plane": "over 50"}, "hole_density_of_states_mass_mₑ": 13, "effective_density_of_valence_states_at_300_K_per_cm3": 1.2e+21, "valence_top_at": "near k = (−0.19, 0.14, 0.22)", "distance_to_the_next_valence_band_of_its_spin_eV": 2.21, "distance_to_the_valence_top_of_the_other_spin_eV": 1.32}, "structure": {"cell": {"a": 4.957, "b": 4.975, "c": 7.823, "alpha": 90.37, "beta": 108.38, "gamma": 119.61}, "sites": [["Sr", "1a", 0, 0, 0], ["Fe", "1g", 0, 0.5, 0.5], ["Se", "2i", 0.4935, 0.2455, 0.7399], ["O", "2i", 0.1308, 0.2218, 0.6763], ["O", "2i", 0.231, 0.457, 0.3227], ["O", "2i", 0.356, 0.6791, 0.0336], ["O", "2i", 0.4562, 0.9088, 0.6753]], "relaxed_in": "r²SCAN+U (U = 2.5 eV on Fe)", "starting_structure": "a calculated one from the Alexandria database"}, "ground_state": {"method": "r²SCAN+U", "program": "dft", "energy_above_hull_meV_per_atom": 94, "magnetic_order": "ferromagnetic", "kind_of_order_is_decided_in_this_method": false}, "notes_on_the_results": {"notes": ["Holes, whose edge lies at a point near k = (−0.19, 0.14, 0.22): 7.44 mₑ along [110], 71 along [1−10] and 210 normal to the ab plane, with a harmonic mean of 19.6. Their density-of-states mass, that of one band with both spins which would hold as many carriers as all their valleys do, is 13.4 mₑ. At the edge's own wavevector, the next band of its spin lies 2.35 eV lower. Among the states within 0.1 eV of the edge, that vertical distance falls to about 2.21 eV. The other spin's edge lies about 1.32 eV lower.", "The remaining notes are on the crystal's structure and ground state.", "The crystal's relaxation began in space group R-3 with 12 atoms in the primitive cell, and didn't keep that symmetry.", "The magnetic order is undecided, since the lowest states are too close to rank with confidence.", "The gap depends on the order: in r²SCAN+U and on the same k-points, another state, with opposed spins and no net moment, has a gap that is 0.07 eV wider."], "on_the_method": {"known_error": "We have no test on magnets or on bands as narrow as its holes', whose masses depend strongly on the functional and the U, and whose real carriers often hop as small polarons."}}, "run_times": {"this_property": ["r²SCAN+U single point with band energies, 6 runs (12 atoms, 256 k-points, spin-polarised): from 12 s (bands at 1 k-point) to 30 s (bands at 191 k-points) on 16 vCPUs (AMD EPYC), summing to 2.2 min.", "BoltzTraP2, band interpolation and Boltzmann transport (12 atoms, 3 bands, 590 irreducible k-points): 10 s on 4 vCPUs (Intel Xeon).", "Together these used 36 vCPU-minutes."]}}